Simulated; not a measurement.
{"material": "amorphous SiO₂/largely crystalline HfO₂ with an oxide layer of 75% Ti and 25% Tc", "family": "dipole layers between amorphous silica and largely crystalline hafnia", "design": {"dopant": "Tc", "codopant": "Ti", "share": 75}, "added_cations_1e14_per_cm2": {"Tc": 1.81, "Ti": 5.44}, "method": "Learned potentials made this structure. NEP89 quenched the two films, and PET-MAD relaxed them, and then, with every mass set to 25 u, melted the middle of the stack at 5000 K, held it at 3200 K for 4.5 ps, cooled it to 1400 K in 9 ps and then to 100 K, and relaxed it. r²SCAN at 500 eV (PAW, Γ point, dipole correction) then relaxed it for up to 12 steps, towards 0.12 eV/Å. Atoms tagged 0 stayed where the potentials put them, and those tagged 2 moved as one body. The undoped stacks' and crystalline oxides' values were calculated beforehand in the DFT code, with the same PAW files. A threshold shift is the vacuum step of a blank, which is the same stack with a layer of HfO₂, less this stack's. In trials with Tc alone, no chain of bonds joined the silica to the hafnia in 8 of 11 cells. The shift of such a cell is that of two separate faces with the oxide between them, and not of a bonded gate stack.", "check_against_measurements": "This method missed its check: for six elements, differences between mean shifts were 0.32 V off, where 0.25 was allowed and predicting no change gives 0.44. That supports a large change's direction, and not its size. The other quantities are unchecked. No measured shift was compared for Tc. Measured with Ti alone, in other stacks: about +0.25 V for 1 nm of its oxide (Maeng et al., Applied Physics Letters 96, 082905, 2010).", "limits": "There is no silicon channel, gate metal or fixed charge, and the layer was put at the interface by hand. The potentials have no explicit long-range electrostatics. PET-MAD's energies favour large dipoles more than r²SCAN's do, so it probably exaggerates differences between layers. The slab's free faces can set its gap. The melt's height is fixed by an assumed volume for each oxide, which the added thickness mostly repeats.", "note": "This is one small glass. Its step scatters from glass to glass by 0.6 to 1.2 V, depending on the layer, so only the mean of many is a prediction. A state's shares are as the DFT code divides it among the atoms, and another division would give other shares.", "zero_of_the_shifts": "The blank only adds HfO₂ to HfO₂, which should shift nothing, yet its vacuum step lies 0.26 ± 0.05 V from that of the stack with no layer, for an unknown cause. So the zero of these shifts is unsure by about that much, and those from the blank were mostly more negative than the measured ones.", "threshold_shift_of_all_cells_V": {"mean": -0.349, "standard_error": 0.079, "cells": 114, "mean_from_the_stack_with_no_layer": -0.101}, "r2SCAN": {"vacuum_step_hafnia_less_silica_eV": -1.379, "slab_gap_eV": 1.41, "highest_filled_state_shares": {"O": 0.95, "Si": 0.0, "Hf": 0.05, "Ti": 0.0, "Tc": 0.0}, "lowest_empty_state_shares": {"O": 0.48, "Si": 0.0, "Hf": 0.01, "Ti": 0.05, "Tc": 0.47}, "threshold_shift_V": -0.247, "largest_force_left_eV_per_angstrom": 0.921, "dopants": {"Tc": {"effective_coordination_number": 3.96, "oxygen_bond_angstrom": 1.716, "share_of_its_oxygens_on_Si": 0.0, "share_of_its_oxygens_on_Hf": 0.12}, "Ti": {"effective_coordination_number": 4.4, "oxygen_bond_angstrom": 1.882, "share_of_its_oxygens_on_Si": 0.23, "share_of_its_oxygens_on_Hf": 0.45}}, "Si_O_Si_bridges": 45, "oxygens_on_one_Si": 6, "O_O_bonds": 0}, "structure_from_the_learned_potentials": {"cell_angstrom": [10.5, 10.5, 30.0], "elements": "O Si O O O O O O O O O O O Si Si Si O O Si Si O O O O Si Si O Si Si O Si O Si O O O O Si O Si Si O O O Si O O O O O Si O O O O O O O Si O Si O Si O O Si Si Si Si O O O O Hf O O O Hf O O O Hf O O Hf O O Hf Hf O O Hf O O O O Hf O O O O Hf Hf O Hf O Hf Hf O Hf O O O Hf O O Hf O O Hf O O O Hf Hf O Hf O O O O Hf Hf O O Hf O O O O O Hf O O O O Ti O O O Ti Tc O O O Ti O O O O Ti O O Tc Ti O O Ti O O O", "tags": "100110001110111100110010000011100110110001111101011010011110000111001100121121222111221122211111122121222221211212221121221121112212211221112221111111111111111111111111111", "positions_angstrom": [[7.516, 8.859, 13.163], [8.002, 7.991, 6.187], [7.133, 3.147, 7.558], [7.922, 6.614, 9.632], [1.337, 5.504, 10.762], [8.863, 3.274, 5.651], [6.727, 7.056, 5.801], [1.797, 2.548, 8.637], [4.763, 5.82, 15.662], [0.516, 2.764, 17.008], [5.565, 7.116, 12.813], [3.029, 1.208, 6.723], [9.992, 9.642, 12.366], [4.517, 0.121, 12.163], [6.766, 4.025, 13.479], [9.371, 5.693, 13.711], [7.755, 9.486, 5.526], [6.931, 1.698, 5.302], [5.143, 5.824, 11.924], [6.017, 8.442, 13.663], [6.109, 5.636, 7.934], [7.339, 0.576, 7.662], [8.272, 0.604, 11.289], [2.779, 5.827, 8.539], [5.842, 5.8, 6.346], [6.678, 1.872, 8.429], [9.803, 2.257, 8.106], [6.895, 0.259, 6.103], [4.114, 8.786, 9.59], [1.821, 3.281, 12.574], [0.815, 4.216, 11.662], [10.271, 7.116, 8.318], [10.006, 3.238, 6.788], [0.116, 3.236, 10.553], [7.447, 2.87, 12.542], [5.298, 10.439, 6.105], [6.03, 5.467, 10.618], [7.135, 1.727, 11.438], [10.113, 4.796, 7.234], [2.876, 5.554, 6.939], [8.895, 7.682, 8.977], [7.017, 2.284, 9.927], [7.376, 5.93, 16.885], [4.171, 9.829, 10.813], [9.12, 8.741, 13.423], [3.967, 9.374, 17.231], [8.03, 8.326, 7.772], [3.684, 5.962, 11.27], [1.516, 6.285, 6.354], [3.293, 1.0, 12.789], [9.566, 10.214, 10.893], [4.183, 9.732, 8.271], [5.715, 1.134, 11.859], [0.881, 2.665, 6.138], [4.234, 6.1, 6.216], [9.25, 8.904, 9.989], [9.558, 7.21, 13.195], [2.752, 7.916, 9.871], [2.607, 6.289, 10.1], [3.01, 3.944, 6.746], [10.464, 6.344, 6.895], [6.355, 4.455, 5.531], [4.367, 0.51, 7.309], [10.23, 4.752, 12.724], [0.135, 0.678, 10.085], [6.33, 6.402, 9.353], [2.219, 2.569, 7.057], [7.271, 3.165, 5.946], [0.352, 2.154, 9.376], [5.394, 7.75, 9.471], [9.401, 7.14, 5.888], [5.075, 1.674, 8.211], [0.5, 9.858, 20.857], [9.23, 10.002, 24.271], [5.825, 9.651, 18.912], [0.484, 7.098, 21.015], [5.73, 8.539, 22.877], [9.103, 5.656, 20.574], [2.23, 0.762, 22.691], [2.231, 3.287, 22.879], [7.481, 0.796, 24.646], [7.485, 8.428, 19.324], [5.94, 8.463, 15.274], [2.126, 5.622, 16.634], [7.479, 7.42, 23.167], [3.978, 6.046, 24.638], [4.894, 4.099, 17.721], [4.005, 3.079, 19.178], [2.231, 10.004, 24.272], [3.981, 8.854, 24.698], [9.228, 0.756, 22.688], [5.834, 0.584, 20.602], [7.494, 1.758, 21.146], [7.393, 4.696, 20.383], [9.704, 4.71, 18.51], [7.475, 7.177, 21.072], [9.305, 6.089, 17.135], [3.98, 0.796, 24.642], [2.23, 8.537, 22.88], [9.36, 9.636, 18.953], [5.731, 6.013, 22.685], [2.244, 5.674, 20.54], [3.98, 2.171, 23.171], [9.23, 3.282, 22.882], [5.73, 4.755, 24.267], [7.477, 3.606, 24.697], [3.979, 7.422, 23.169], [0.338, 3.216, 19.233], [7.479, 8.854, 24.694], [3.96, 8.417, 19.282], [0.641, 1.434, 14.418], [0.482, 3.603, 24.697], [7.718, 8.817, 17.253], [5.731, 10.005, 24.271], [9.232, 8.533, 22.879], [0.478, 6.044, 24.647], [9.219, 0.557, 20.569], [3.947, 7.141, 21.036], [9.234, 6.006, 22.686], [2.261, 0.464, 20.536], [2.224, 6.01, 22.688], [3.981, 3.605, 24.697], [4.158, 4.629, 20.509], [0.495, 8.349, 19.42], [0.48, 7.417, 23.172], [2.169, 4.059, 19.125], [5.793, 5.844, 20.606], [0.56, 1.888, 20.831], [0.481, 8.853, 24.698], [7.48, 6.047, 24.638], [6.372, 0.694, 16.684], [2.23, 4.754, 24.27], [7.479, 2.169, 23.172], [2.256, 7.06, 19.109], [3.96, 1.899, 20.975], [0.481, 2.168, 23.171], [5.73, 3.288, 22.876], [9.078, 1.879, 18.999], [2.894, 1.13, 15.648], [0.344, 4.564, 20.779], [5.733, 0.762, 22.69], [9.23, 4.754, 24.271], [0.478, 0.794, 24.642], [10.457, 7.867, 17.25], [9.196, 3.061, 15.029], [5.705, 7.162, 19.072], [2.556, 0.218, 17.125], [7.477, 3.351, 17.296], [7.81, 5.265, 13.546], [4.945, 9.58, 13.283], [6.191, 4.592, 16.542], [10.144, 1.912, 15.786], [2.672, 1.487, 18.65], [3.075, 3.625, 14.883], [0.724, 10.458, 16.789], [2.434, 2.091, 13.9], [4.011, 9.859, 20.701], [5.335, 4.515, 12.852], [5.847, 1.917, 19.055], [9.816, 5.639, 15.276], [9.594, 9.395, 16.76], [8.877, 0.918, 16.519], [7.529, 9.836, 20.754], [3.125, 5.343, 15.311], [5.923, 9.51, 16.811], [6.356, 3.622, 14.985], [9.096, 7.068, 19.123], [7.391, 1.801, 17.922], [9.43, 9.182, 14.963], [2.556, 6.266, 14.032], [2.126, 9.547, 18.986]]}, "structure_after_r2SCAN": {"cell_angstrom": [10.5, 10.5, 30.0], "elements": "O Si O O O O O O O O O O O Si Si Si O O Si Si O O O O Si Si O Si Si O Si O Si O O O O Si O Si Si O O O Si O O O O O Si O O O O O O O Si O Si O Si O O Si Si Si Si O O O O Hf O O O Hf O O O Hf O O Hf O O Hf Hf O O Hf O O O O Hf O O O O Hf Hf O Hf O Hf Hf O Hf O O O Hf O O Hf O O Hf O O O Hf Hf O Hf O O O O Hf Hf O O Hf O O O O O Hf O O O O Ti O O O Ti Tc O O O Ti O O O O Ti O O Tc Ti O O Ti O O O", "tags": "100110001110111100110010000011100110110001111101011010011110000111001100121121222111221122211111122121222221211212221121221121112212211221112221111111111111111111111111111", "positions_angstrom": [[7.642, 8.843, 12.946], [8.002, 7.991, 6.187], [7.133, 3.147, 7.558], [7.925, 6.617, 9.652], [1.334, 5.475, 10.7], [8.863, 3.274, 5.651], [6.727, 7.056, 5.801], [1.797, 2.548, 8.637], [4.612, 5.594, 16.142], [0.829, 2.514, 16.611], [5.658, 7.108, 12.579], [3.029, 1.208, 6.723], [10.161, 9.596, 12.23], [4.688, 0.023, 12.132], [6.764, 4.056, 13.443], [9.384, 5.637, 13.404], [7.755, 9.486, 5.526], [6.931, 1.698, 5.302], [5.147, 5.771, 11.833], [6.179, 8.345, 13.484], [6.109, 5.636, 7.934], [7.339, 0.576, 7.662], [8.511, 0.738, 11.282], [2.779, 5.827, 8.539], [5.842, 5.8, 6.346], [6.678, 1.872, 8.429], [9.803, 2.257, 8.106], [6.895, 0.259, 6.103], [4.141, 8.742, 9.555], [1.936, 3.31, 12.471], [0.859, 4.145, 11.548], [10.271, 7.116, 8.318], [10.006, 3.238, 6.788], [0.146, 3.124, 10.516], [7.443, 2.877, 12.55], [5.298, 10.439, 6.105], [6.008, 5.357, 10.536], [7.26, 1.73, 11.422], [10.113, 4.796, 7.234], [2.876, 5.554, 6.939], [8.895, 7.682, 8.977], [7.045, 2.273, 9.922], [7.863, 5.725, 16.76], [4.323, 9.7, 10.824], [9.247, 8.626, 13.17], [4.262, 9.238, 16.809], [8.03, 8.326, 7.772], [3.67, 5.943, 11.249], [1.516, 6.285, 6.354], [3.451, 0.977, 12.585], [9.676, 10.218, 10.809], [4.183, 9.732, 8.271], [5.926, 0.972, 11.838], [0.881, 2.665, 6.138], [4.234, 6.1, 6.216], [9.212, 8.928, 9.955], [9.599, 7.105, 12.776], [2.754, 7.916, 9.856], [2.602, 6.289, 10.081], [3.01, 3.944, 6.746], [10.464, 6.344, 6.895], [6.355, 4.455, 5.531], [4.367, 0.51, 7.309], [10.152, 4.584, 12.495], [0.266, 0.584, 9.948], [6.348, 6.368, 9.342], [2.219, 2.569, 7.057], [7.271, 3.165, 5.946], [0.381, 2.091, 9.321], [5.395, 7.696, 9.425], [9.401, 7.14, 5.888], [5.075, 1.674, 8.211], [0.85, 9.392, 20.517], [9.576, 9.494, 23.852], [6.102, 9.252, 18.511], [0.849, 6.627, 20.61], [6.076, 8.031, 22.459], [9.47, 5.214, 20.169], [2.576, 0.254, 22.272], [2.577, 2.779, 22.46], [7.827, 0.288, 24.228], [7.768, 7.934, 18.896], [6.215, 8.094, 15.071], [1.776, 5.341, 16.424], [7.825, 6.912, 22.748], [4.325, 5.538, 24.22], [5.587, 4.13, 18.176], [4.354, 2.715, 19.006], [2.577, 9.496, 23.853], [4.328, 8.346, 24.28], [9.574, 0.248, 22.269], [6.176, 0.11, 20.194], [7.83, 1.272, 20.697], [7.801, 4.201, 20.074], [10.109, 4.332, 18.178], [7.785, 6.672, 20.622], [9.88, 5.781, 16.825], [4.327, 0.288, 24.223], [2.577, 8.029, 22.461], [9.833, 9.349, 18.522], [6.077, 5.505, 22.267], [2.581, 5.269, 20.164], [4.326, 1.663, 22.753], [9.576, 2.774, 22.464], [6.076, 4.247, 23.849], [7.823, 3.098, 24.278], [4.325, 6.914, 22.75], [0.763, 2.805, 18.853], [7.825, 8.346, 24.275], [4.272, 7.992, 18.905], [0.821, 1.237, 14.034], [0.828, 3.095, 24.278], [8.044, 8.614, 16.945], [6.077, 9.497, 23.852], [9.578, 8.025, 22.46], [0.824, 5.536, 24.228], [9.569, 0.144, 20.148], [4.29, 6.675, 20.578], [9.58, 5.498, 22.268], [2.574, 0.015, 20.148], [2.571, 5.502, 22.27], [4.327, 3.097, 24.278], [4.397, 4.124, 20.427], [0.858, 7.957, 19.055], [0.826, 6.909, 22.754], [2.58, 3.735, 18.698], [6.117, 5.277, 20.093], [0.907, 1.425, 20.423], [0.827, 8.345, 24.28], [7.826, 5.539, 24.22], [6.699, 0.47, 16.329], [2.576, 4.246, 23.852], [7.825, 1.661, 22.754], [2.592, 6.685, 18.706], [4.302, 1.417, 20.592], [0.827, 1.66, 22.752], [6.076, 2.78, 22.458], [9.436, 1.546, 18.616], [3.127, 1.07, 15.333], [0.723, 4.087, 20.413], [6.079, 0.254, 22.271], [9.576, 4.246, 23.852], [0.824, 0.286, 24.224], [10.859, 7.604, 16.892], [9.399, 2.913, 14.793], [6.036, 6.791, 18.671], [2.846, -0.006, 16.758], [7.735, 3.106, 17.045], [7.798, 5.299, 13.416], [5.082, 9.536, 13.327], [6.547, 4.544, 16.626], [10.365, 1.712, 15.431], [2.907, 1.188, 18.328], [3.197, 3.589, 14.789], [1.038, 10.24, 16.399], [2.594, 2.028, 13.711], [4.331, 9.398, 20.322], [5.318, 4.515, 12.832], [6.122, 1.515, 18.682], [9.982, 5.561, 14.889], [9.94, 9.143, 16.489], [9.169, 0.669, 16.175], [7.886, 9.369, 20.269], [3.106, 5.226, 15.371], [6.234, 9.291, 16.505], [6.384, 3.728, 14.981], [9.501, 6.733, 18.761], [7.714, 1.522, 17.62], [9.643, 8.915, 14.708], [2.862, 6.301, 14.099], [2.458, 9.181, 18.566]]}, "run_times": ["melt and quench of 2 cells with the learned potential PET-MAD, 64 runs (171 atoms): 2,274 to 5,690 s each on 4 vCPUs (AMD EPYC, Intel Xeon).", "r²SCAN relaxation, 128 runs (171 atoms): 137 to 883 s each on 16 vCPUs (AMD EPYC, Intel Xeon).", "HSE06 single point, 3 runs (171 atoms): 1,009 to 1,162 s each on 16 vCPUs (AMD EPYC)."]}